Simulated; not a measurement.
{"formula": "Er2S3", "space_group": "P2_1/m", "property": "Bader charges", "method": {"name": "r²SCAN, with Bader's analysis of the density", "program": "our DFT code", "known_error": "In our tests on ten compounds of lanthanides with 4f in the core, our DFT code's charge on the lanthanide was 0.03 to 0.08 e higher than VASP's, and no other element's differed by more."}, "notes": ["Sites are numbered by element in the order of the structure's list, and are given only where an element's atoms differ by 0.05 e or more.", "A Bader charge is not an oxidation state: in a salt it's usually smaller, and in an alloy it also counts how the atoms share the space.", "Our own script averages the atoms' charges, and gives any maximum of the density on a bond between two like atoms of a non-metal or metalloid to those atoms.", "The remaining notes are on the crystal's structure and ground state.", "Er is calculated as trivalent, with its 4f electrons held in the core, so their moment and levels are left out. Its PAW file is pslibrary's, regenerated with an added f projector that was set by agreement with VASP.", "The gap in r²SCAN is typically 20 to 30% too narrow, by our tests."], "caution": "The crystal's structure or ground state is in some doubt; see the notes after the results.", "structure": {"cell": {"a": 10.905, "b": 3.892, "c": 11.163, "beta": 108.82}, "sites": [["Er", "2e", 0.0439, 0.25, 0.1902], ["Er", "2e", 0.161, 0.25, 0.5836], ["Er", "2e", 0.4324, 0.25, 0.3317], ["Er", "2e", 0.6825, 0.25, 0.0032], ["S", "2e", 0.1104, 0.25, 0.9625], ["S", "2e", 0.3979, 0.25, 0.5634], ["S", "2e", 0.4772, 0.25, 0.1132], ["S", "2e", 0.7456, 0.25, 0.7768], ["S", "2e", 0.8088, 0.25, 0.2507], ["S", "2e", 0.9187, 0.25, 0.5983]], "relaxed_in": "r²SCAN", "starting_structure": "a calculated one from the Materials Project"}, "values": {"mean_charges_e": {"Er": 1.98, "S": -1.32}, "charges_of_unlike_sites_e": {"S1": -1.31, "S2": -1.34, "S3": -1.29, "S4": -1.34, "S5": -1.29, "S6": -1.35}, "mean_basin_volumes_Å3": {"Er": 14.8, "S": 27.5}}, "ground_state": {"method": "r²SCAN", "program": "our DFT code", "energy_above_hull_meV_per_atom": 17, "magnetic_order_without_4f_moments": "none"}, "notes_on_the_results": {"notes": ["The remaining notes are on the crystal's structure and ground state.", "The crystal lies 17 meV per atom above another structure of this formula, one built by analogy with a form of Tm₂S₃, in space group Ia-3."]}, "run_times": {"this_property": ["Our DFT code, r²SCAN single point with Bader charges (20 atoms, 90 k-points): 14 s on 16 vCPUs (AMD EPYC)."]}}